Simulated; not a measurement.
{"material": "I4/mcm Zr₂Si(101) on Fd-3m LaRh₂(100)", "family": "joints between two conductors", "design": {"substrate": "LaRh2", "film": "Zr2Si", "fit": 1}, "method": "One abrupt interface between two stoichiometric slabs in vacuum, at 0 K, with the film strained to the substrate. Each crystal was relaxed beforehand in r²SCAN+rVV10 in VASP. The learned potential PET-MAD ranked its faces and endings, and with D3 chose the arrangement, and but for a ferromagnet set the film's thinning and inner displacements and each slab's far face, which DFT holds as they are. r²SCAN+rVV10 in our DFT code (PAW, 480 eV, dipole correction) relaxed up to 6 Å on each side of the interface, and the same atoms of each slab alone, for up to three pairs of endings. The values are those of the pair with the highest work of separation less what its two cuts cost in the potential.", "check_against_measurements": {"summary": "The works were compared with published values for 30 pairs. The 6 pairs of solid elements, whose values rest on estimated surface energies, were 0.27 J/m² off (root mean square), but the 24 of a metal on a carbide, nitride or boride, mostly measured as liquid drops and then raised by 28% (the median by which the solid metals' calculated surface energies exceed their liquids' measured surface tensions), were 1.3 J/m² too high on average, and their differences hardly beat predicting none (1.15 against 1.26 J/m²). The work functions of 41 faces, nearly all of elements, were 0.31 eV off, and 0.11 eV too low on average. Works between other compounds, and the distance, are unchecked. About a fifth of the library was added after this comparison: most of its magnets, ordered alloys and semimetals, every crystal of over 24 atoms, and those with Pr, Nd or a noble gas.", "properties": {"work of separation": {"bar": "missed, with an error in a change of 1.18 J/m², against a bar of 0.45 and 1.44 for predicting no change", "least_change_taken_as_resolved": "1.45 J/m²"}, "contact potential": {"bar": "missed, with an error in a change of 0.41 eV, against a bar of 0.30 and 0.82 for predicting no change", "least_change_taken_as_resolved": "0.45 eV"}}}, "known_limit": "Where a line on other endings gives only their values, their warnings weren't printed. Such an ending may have a field, charge in its bands, next to no gap or rearranged atoms, as about half of those in a test of junctions did.", "warnings": ["Nothing tests whether the two crystals would react, or whether this interface could be grown. Other faces, endings or oxygen contents can give very different values."], "caution": "Some of these results are doubtful; see the notes after them.", "substrate": {"formula": "LaRh2", "space_group": "Fd-3m", "lattice_lengths_A": [7.628, 7.628, 7.628], "face": "(100)", "cells_in_the_ending": 1, "outer_planes_before_relaxing": "Rh₂, La at 1.0 Å, Rh₂ at 1.9 Å, La at 2.9 Å", "bare_work_function_eV": 3.95}, "film": {"formula": "Zr2Si", "space_group": "I4/mcm", "lattice_lengths_A": [6.619, 6.619, 5.284], "face": "(101)", "cells_in_the_ending": 1, "outer_planes_before_relaxing": "Zr, Si at 0.4 Å, Zr at 0.8 Å, Zr at 2.1 Å", "bare_work_function_eV": 3.41}, "fit": "4 cells of Zr₂Si(101) on 4 of LaRh₂(100), with [1-1-1] along [011], in 116.4 Å² and 156 atoms; the film is strained by +3.5% and +0.3% in the plane and −0.8% along its normal", "values": {"work_of_separation_J_per_m2": 4.05, "shortest_distance_across_A": 2.35, "contact_potential_eV": -0.54}, "standard_errors": {}, "definitions": {"work_of_separation_J_per_m2": "The energy to part the interface into two relaxed slabs, with the film still strained.", "shortest_distance_across_A": "The shortest distance between an atom of the substrate and one of the film.", "contact_potential_eV": "The film's work function less the substrate's, on the bare faces that join."}, "search": ["the learned potential PET-MAD, with D3's dispersion, relaxed 32 placings of 3 pairs of endings, and has a work of separation of 4.12 J/m² for this one", "LaRh₂ ends, before relaxing and in one cell of its face, in Rh₂, La at 1.0 Å, Rh₂ at 1.9 Å, La at 2.9 Å", "Zr₂Si ends, before relaxing and in one cell of its face, in Zr, Si at 0.4 Å, Zr at 0.8 Å, Zr at 2.1 Å"], "other_endings": ["in the same DFT with LaRh₂ ending in Rh, La at 1.0 Å, Rh₂ at 1.9 Å, La at 2.9 Å, which ranks 0.48 J/m² behind: contact potential +0.06 eV and work of separation 3.69 J/m²", "in the same DFT with LaRh₂ ending in La, Rh₂ at 1.0 Å, La at 1.9 Å, Rh₂ at 2.9 Å, which ranks 1.30 J/m² behind: contact potential +0.76 eV and work of separation 2.68 J/m²"], "bonding": "shortest distance across 2.35 Å (Si–Rh, the film's atom first); contacts within 1.17 times their covalent radii and 0.7 Å of both atoms' shortest: Si–Rh 6.9 per nm² at 2.35–2.95 Å, Zr–Rh 24.1 per nm² at 2.49–3.38 Å, Si–La 1.7 per nm² at 2.96–2.98 Å, Zr–La 2.6 per nm² at 3.32–3.44 Å", "structure": {"cell_A": [[5.394, 0.0, 0.0], [0.0, 21.575, 0.0], [0.0, 0.0, 38.4]], "symbols": "La Rh Rh La Rh Rh La Rh Rh La Rh Rh La Rh Rh La Rh Rh La Rh Rh La Rh Rh La Rh Rh La Rh Rh La Rh Rh La Rh Rh La Rh Rh La Rh Rh La Rh Rh La Rh Rh La Rh Rh La Rh Rh La Rh Rh La Rh Rh La Rh Rh La Rh Rh La Rh Rh La Rh Rh La Rh Rh La Rh Rh La Rh Rh La Rh Rh Zr Si Zr Zr Si Zr Zr Si Zr Zr Si Zr Zr Si Zr Zr Si Zr Zr Si Zr Zr Si Zr Zr Si Zr Zr Si Zr Zr Si Zr Zr Si Zr Zr Si Zr Zr Si Zr Zr Si Zr Zr Si Zr Zr Si Zr Zr Si Zr Zr Si Zr Zr Si Zr Zr Si Zr Zr Si Zr Zr Si Zr Zr Si Zr", "substrate_atoms": 84, "positions_from_the_learned_potential_A": [[5.39, 2.68, 7.05], [2.7, 1.28, 7.93], [2.7, 4.1, 7.92], [5.39, 21.56, 8.92], [1.35, 2.69, 9.73], [4.04, 2.69, 9.74], [2.69, 21.57, 10.77], [0.0, 4.04, 11.67], [0.0, 1.35, 11.66], [2.7, 2.7, 12.63], [4.05, -0.0, 13.59], [1.35, -0.0, 13.59], [5.38, 2.63, 14.56], [2.67, 1.37, 15.5], [2.73, 4.02, 15.49], [5.17, 21.47, 16.41], [1.31, 2.65, 17.48], [4.01, 2.85, 17.58], [2.35, 0.05, 18.22], [0.41, 3.79, 19.75], [5.02, 0.99, 19.19], [5.39, 8.08, 7.05], [2.7, 6.67, 7.93], [2.7, 9.49, 7.92], [5.39, 5.38, 8.92], [1.35, 8.09, 9.73], [4.04, 8.08, 9.74], [2.69, 5.39, 10.77], [0.0, 9.43, 11.67], [0.0, 6.74, 11.66], [2.7, 8.09, 12.63], [4.05, 5.39, 13.59], [1.35, 5.39, 13.59], [5.39, 8.0, 14.54], [2.72, 6.79, 15.47], [2.68, 9.44, 15.48], [0.22, 5.26, 16.41], [1.36, 8.27, 17.5], [4.04, 8.09, 17.49], [3.02, 5.52, 18.16], [4.93, 9.15, 19.76], [0.34, 6.52, 19.11], [5.39, 13.47, 7.05], [2.7, 12.06, 7.93], [2.7, 14.89, 7.92], [5.39, 10.78, 8.92], [1.35, 13.48, 9.73], [4.04, 13.48, 9.74], [2.69, 10.79, 10.77], [0.0, 14.82, 11.67], [0.0, 12.13, 11.66], [2.7, 13.48, 12.63], [4.05, 10.79, 13.59], [1.35, 10.79, 13.59], [0.03, 13.42, 14.52], [2.67, 12.19, 15.47], [2.73, 14.84, 15.47], [5.27, 10.64, 16.37], [1.43, 13.58, 17.59], [4.17, 13.52, 17.25], [2.49, 10.99, 18.22], [3.49, 13.99, 19.87], [5.1, 11.83, 19.04], [5.39, 18.86, 7.05], [2.7, 17.46, 7.93], [2.7, 20.28, 7.92], [5.39, 16.17, 8.92], [1.35, 18.87, 9.73], [4.04, 18.87, 9.74], [2.69, 16.18, 10.77], [0.0, 20.22, 11.67], [0.0, 17.53, 11.66], [2.7, 18.88, 12.63], [4.05, 16.18, 13.59], [1.35, 16.18, 13.59], [5.38, 18.83, 14.51], [2.73, 17.57, 15.48], [2.65, 20.22, 15.47], [0.17, 16.08, 16.38], [1.3, 18.88, 17.34], [4.05, 18.94, 17.54], [2.97, 16.34, 18.23], [2.27, 19.2, 19.88], [0.38, 17.09, 19.18], [1.86, 2.7, 31.35], [1.82, 5.56, 31.14], [4.54, 4.84, 30.65], [4.62, 2.04, 29.49], [1.93, 1.2, 29.07], [1.99, 4.08, 28.71], [4.6, 4.78, 27.39], [0.6, 2.26, 27.02], [3.31, 1.47, 26.63], [1.97, 4.11, 25.4], [4.67, 3.31, 24.99], [0.7, 0.8, 24.62], [3.31, 1.49, 23.34], [3.3, 4.31, 22.97], [0.61, 3.6, 22.56], [0.8, 0.87, 21.38], [1.87, 5.47, 20.9], [3.31, 2.95, 20.39], [3.2, 18.88, 31.35], [3.17, 0.17, 31.14], [0.5, 21.02, 30.65], [0.57, 18.22, 29.49], [3.28, 17.38, 29.07], [3.34, 20.26, 28.71], [0.55, 20.96, 27.39], [1.95, 18.44, 27.02], [4.66, 17.65, 26.63], [3.35, 20.28, 25.36], [0.66, 19.48, 24.97], [2.05, 16.99, 24.58], [4.67, 17.66, 23.25], [4.75, 20.54, 22.89], [2.06, 19.77, 22.53], [2.0, 16.97, 21.34], [3.5, 0.14, 20.97], [4.94, 19.45, 20.1], [4.55, 13.48, 31.35], [4.52, 16.35, 31.14], [1.85, 15.63, 30.65], [1.92, 12.83, 29.49], [4.63, 11.99, 29.07], [4.69, 14.86, 28.71], [1.9, 15.57, 27.39], [3.3, 13.05, 27.02], [0.61, 12.26, 26.63], [4.69, 14.91, 25.39], [2.0, 14.08, 25.01], [3.43, 11.58, 24.59], [0.66, 12.23, 23.32], [0.67, 15.1, 22.93], [3.38, 14.31, 22.61], [3.55, 11.55, 21.3], [4.66, 16.03, 20.93], [0.89, 13.79, 20.33], [0.51, 8.09, 31.35], [0.47, 10.95, 31.14], [3.2, 10.24, 30.65], [3.27, 7.43, 29.49], [0.58, 6.6, 29.07], [0.65, 9.47, 28.71], [3.25, 10.18, 27.39], [4.65, 7.65, 27.02], [1.96, 6.86, 26.63], [0.66, 9.5, 25.37], [3.35, 8.69, 24.96], [4.73, 6.19, 24.6], [1.93, 6.86, 23.31], [2.07, 9.7, 22.93], [4.77, 8.96, 22.52], [4.59, 6.14, 21.31], [0.87, 10.81, 20.94], [2.18, 8.3, 20.35]], "relaxed_positions_A": [[5.39, 2.68, 7.05], [2.7, 1.28, 7.93], [2.7, 4.1, 7.92], [5.39, 21.56, 8.92], [1.35, 2.69, 9.73], [4.04, 2.69, 9.74], [2.69, 21.57, 10.77], [0.0, 4.04, 11.67], [0.0, 1.35, 11.66], [2.7, 2.7, 12.63], [4.05, 0.0, 13.59], [1.35, 0.0, 13.59], [5.39, 2.66, 14.52], [2.7, 1.37, 15.5], [2.69, 4.02, 15.5], [5.25, 21.49, 16.35], [1.37, 2.64, 17.51], [4.06, 2.87, 17.53], [2.4, 0.04, 18.18], [0.4, 3.74, 19.72], [5.0, 1.03, 19.17], [5.39, 8.08, 7.05], [2.7, 6.67, 7.93], [2.7, 9.49, 7.92], [5.39, 5.38, 8.92], [1.35, 8.09, 9.73], [4.04, 8.08, 9.74], [2.69, 5.39, 10.77], [0.0, 9.43, 11.67], [0.0, 6.74, 11.66], [2.7, 8.09, 12.63], [4.05, 5.39, 13.59], [1.35, 5.39, 13.59], [5.4, 8.05, 14.51], [2.69, 6.78, 15.49], [2.69, 9.44, 15.5], [0.12, 5.32, 16.34], [1.31, 8.28, 17.5], [3.97, 8.09, 17.53], [2.93, 5.46, 18.14], [4.96, 9.1, 19.75], [0.3, 6.5, 19.1], [5.39, 13.47, 7.05], [2.7, 12.06, 7.93], [2.7, 14.89, 7.92], [5.39, 10.78, 8.92], [1.35, 13.48, 9.73], [4.04, 13.48, 9.74], [2.69, 10.79, 10.77], [0.0, 14.82, 11.67], [0.0, 12.13, 11.66], [2.7, 13.48, 12.63], [4.05, 10.79, 13.59], [1.35, 10.79, 13.59], [0.01, 13.45, 14.48], [2.65, 12.18, 15.47], [2.7, 14.84, 15.48], [5.29, 10.7, 16.34], [1.42, 13.56, 17.61], [4.16, 13.52, 17.25], [2.5, 10.94, 18.22], [3.53, 13.98, 19.88], [5.09, 11.82, 19.04], [5.39, 18.86, 7.05], [2.7, 17.46, 7.93], [2.7, 20.28, 7.92], [5.39, 16.17, 8.92], [1.35, 18.87, 9.73], [4.04, 18.87, 9.74], [2.69, 16.18, 10.77], [0.0, 20.22, 11.67], [0.0, 17.53, 11.66], [2.7, 18.88, 12.63], [4.05, 16.18, 13.59], [1.35, 16.18, 13.59], [5.38, 18.84, 14.49], [2.73, 17.56, 15.48], [2.7, 20.22, 15.47], [0.14, 16.08, 16.36], [1.32, 18.9, 17.3], [4.06, 18.91, 17.57], [2.94, 16.32, 18.21], [2.19, 19.26, 19.89], [0.41, 17.14, 19.16], [1.87, 2.67, 31.38], [1.84, 5.54, 31.17], [4.56, 4.82, 30.68], [4.64, 2.01, 29.51], [1.95, 1.18, 29.1], [2.01, 4.05, 28.74], [4.62, 4.76, 27.42], [0.62, 2.24, 27.05], [3.32, 1.44, 26.65], [1.98, 4.1, 25.41], [4.68, 3.3, 25.02], [0.71, 0.79, 24.63], [3.31, 1.5, 23.35], [3.29, 4.31, 22.97], [0.61, 3.58, 22.59], [0.78, 0.84, 21.35], [1.87, 5.43, 20.9], [3.34, 2.94, 20.42], [3.22, 18.85, 31.38], [3.19, 0.14, 31.17], [0.52, 21.0, 30.68], [0.59, 18.2, 29.51], [3.3, 17.36, 29.1], [3.36, 20.23, 28.74], [0.57, 20.94, 27.42], [1.97, 18.42, 27.05], [4.67, 17.62, 26.65], [3.36, 20.28, 25.39], [0.67, 19.47, 24.99], [2.07, 16.97, 24.6], [4.68, 17.64, 23.3], [4.74, 20.54, 22.92], [2.05, 19.76, 22.57], [2.02, 16.97, 21.33], [3.45, 0.12, 20.97], [4.87, 19.37, 20.2], [4.57, 13.46, 31.38], [4.54, 16.32, 31.17], [1.86, 15.61, 30.68], [1.94, 12.8, 29.51], [4.65, 11.97, 29.1], [4.71, 14.84, 28.74], [1.92, 15.55, 27.42], [3.32, 13.02, 27.05], [0.63, 12.23, 26.65], [4.71, 14.88, 25.4], [2.02, 14.07, 25.03], [3.44, 11.56, 24.62], [0.66, 12.23, 23.34], [0.68, 15.1, 22.93], [3.4, 14.3, 22.63], [3.56, 11.54, 21.31], [4.68, 16.06, 20.92], [0.93, 13.77, 20.35], [0.52, 8.07, 31.38], [0.49, 10.93, 31.17], [3.21, 10.21, 30.68], [3.29, 7.41, 29.51], [0.6, 6.57, 29.1], [0.66, 9.45, 28.74], [3.27, 10.15, 27.42], [4.67, 7.63, 27.05], [1.98, 6.84, 26.65], [0.67, 9.49, 25.4], [3.37, 8.68, 24.99], [4.73, 6.18, 24.61], [1.93, 6.87, 23.31], [2.07, 9.71, 22.93], [4.78, 8.95, 22.55], [4.6, 6.15, 21.32], [0.88, 10.8, 20.93], [2.16, 8.28, 20.37]], "largest_force_eV_per_A": 0.041}, "notes_on_the_results": {"warnings": ["The interface has rearranged, moving an atom of Rh in LaRh₂ by 2.5 Å. The work includes that, and another search could end elsewhere."]}, "run_times": ["structure search with the learned potential PET-MAD and D3 (156 atoms): 464 s on 16 vCPUs (AMD EPYC).", "r²SCAN+rVV10 relaxation of a slab in our DFT code, 7 runs (72 to 156 atoms): 131 to 1,324 s each on 16 vCPUs (AMD EPYC, Intel Xeon).", "r²SCAN+rVV10 single point of a slab in our DFT code, 3 runs (156 atoms): 203 to 243 s each on 60 vCPUs (AMD EPYC).", "r²SCAN+rVV10 single point of a slab in our DFT code, 4 runs (72 to 84 atoms): 58 to 200 s each on 16 vCPUs (AMD EPYC, Intel Xeon)."]}